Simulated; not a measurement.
{"formula": "HoICl2", "space_group": "C2/m", "property": "Bader charges", "method": {"name": "r²SCAN+rVV10, with Bader's analysis of the density", "program": "our DFT code", "known_error": "In our tests on ten compounds of lanthanides with 4f in the core, our DFT code's charge on the lanthanide was 0.03 to 0.08 e higher than VASP's, and no other element's differed by more."}, "notes": ["A Bader charge is not an oxidation state: in a salt it's usually smaller, and in an alloy it also counts how the atoms share the space.", "Our own script averages the atoms' charges, and gives any maximum of the density on a bond between two like atoms of a non-metal or metalloid to those atoms.", "The values leave out spin–orbit coupling.", "The remaining notes are on the crystal's structure and ground state.", "Ho is calculated as trivalent, with its 4f electrons held in the core, so their moment and levels are left out. Its PAW file is pslibrary's, regenerated with an added f projector that was set by agreement with VASP.", "The gap in r²SCAN+rVV10 is usually too narrow, but the 4f levels that are left out, above all Pr's and Tb's, can really lie inside a wide gap, and make the real one narrower still.", "With spin–orbit coupling a gap in r²SCAN+rVV10 is usually too narrow, so it needn't be nearer the real one than the gap without.", "The ground state's values with spin–orbit coupling are our DFT code's without it, plus the changes that VASP finds in r²SCAN, since our DFT code can't add it with our PAW files that hold 4f electrons in the core."], "caution": "The crystal's structure or ground state is in some doubt; see the notes after the results.", "structure": {"cell": {"a": 6.681, "b": 12.775, "c": 6.441, "beta": 101.29}, "sites": [["Ho", "4g", 0, 0.1687, 0], ["I", "4i", 0.2228, 0, 0.2777], ["Cl", "8j", 0.2223, 0.3112, 0.2333]], "relaxed_in": "r²SCAN+rVV10", "starting_structure": "a calculated one, made by putting other elements into a structure from the Materials Project or the Crystallography Open Database and relaxing it with the learned potential PET-OMat"}, "values": {"mean_charges_e": {"Ho": 2.05, "I": -0.62, "Cl": -0.72}, "mean_basin_volumes_Å3": {"Ho": 15.3, "I": 51.1, "Cl": 33.3}}, "ground_state": {"method": "r²SCAN+rVV10", "program": "our DFT code", "energy_above_hull_meV_per_atom": 10, "magnetic_order_without_4f_moments": "none"}, "notes_on_the_results": {"notes": ["The remaining notes are on the crystal's structure and ground state.", "The ground state's band edges weren't searched for again with spin–orbit coupling, so its gap with that may be too wide."]}, "run_times": {"this_property": ["Our DFT code, r²SCAN+rVV10 single point with Bader charges (8 atoms, 160 k-points): 38 s on 4 vCPUs (Intel Xeon)."]}}